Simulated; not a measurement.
{"material": "amorphous C₃₈Si₃₈H₂₄ at 1.773 g/cm³", "nominal_atomic_percent": {"C": 38.0, "H": 24.0, "Si": 38.0}, "how_its_cells_were_made": "Learned potentials (NEPs) cooled 6 melts of about 120 atoms (starting temperature 3200 to 3800 K) at 7 to 130 K/ps, at the stated density. Of several coolings of each, the amorphous one of lowest energy was annealed by the learned potential PET-MAD. The amorphous ones were 6 from the NEP fitted to PBEsol. VASP, in r²SCAN+rVV10 without spin, then relaxed each glass's atoms at 0 K. Springs hindered gas molecules from forming while it was hot. The density is an input. So fast a quench leaves far more dangling bonds than a real film has, and the composition may really crystallise or unmix.", "cell": "Number 1 of 6. One cell's values scatter about the glass's.", "atoms_in_the_cell": {"C": 45, "H": 28, "Si": 45}, "structure": {"method": "A learned potential's quench, last relaxed in r²SCAN+rVV10 by our DFT code.", "cubic_cell_side_angstrom": 11.973, "positions_angstrom": {"C": [[2.4, 11.32, 1.24], [0.15, 10.85, 4.59], [2.33, 2.43, 2.05], [0.09, 0.15, 7.27], [10.82, 7.72, 2.68], [10.12, 9.35, 0.63], [9.33, 6.96, 4.87], [9.48, 2.05, 7.41], [10.84, 4.62, 3.35], [6.47, 1.18, 11.38], [5.02, 0.96, 1.96], [4.4, 4.54, 0.71], [6.86, 0.03, 4.32], [0.12, 8.94, 6.98], [11.62, 1.04, 2.54], [5.84, 10.64, 6.77], [11.79, 1.71, 9.75], [1.78, 11.62, 9.77], [1.49, 1.53, 5.03], [4.64, 0.06, 9.24], [2.45, 1.76, 8.17], [0.59, 10.32, 3.16], [3.7, 11.0, 4.13], [0.48, 6.01, 5.19], [10.84, 6.14, 7.31], [10.07, 4.12, 4.79], [0.0, 11.71, 11.96], [7.82, 7.92, 2.1], [9.33, 8.48, 8.17], [9.73, 5.99, 0.54], [10.3, 0.88, 5.0], [9.48, 0.4, 11.64], [7.77, 11.64, 8.98], [0.25, 4.1, 3.16], [2.76, 11.06, 6.72], [4.17, 1.69, 4.78], [9.4, 10.09, 3.52], [3.2, 1.86, 11.39], [8.24, 1.13, 2.31], [9.18, 10.99, 6.55], [10.68, 10.56, 9.45], [10.77, 2.83, 0.82], [7.24, 10.75, 1.4], [8.2, 4.82, 2.54], [0.1, 3.41, 7.23]], "H": [[0.15, 7.39, 0.21], [5.18, 2.05, 2.1], [7.73, 8.83, 11.42], [11.79, 7.94, 9.6], [8.09, 6.25, 7.21], [1.45, 9.42, 11.44], [10.78, 5.89, 8.37], [6.79, 8.04, 2.46], [11.21, 9.01, 6.32], [9.7, 5.68, 11.46], [6.76, 2.17, 8.17], [5.31, 3.97, 0.94], [4.76, 2.31, 5.45], [3.25, 2.49, 7.98], [7.32, 4.17, 2.52], [10.24, 3.98, 9.32], [6.92, 5.99, 0.34], [4.24, 5.27, 1.5], [8.88, 7.95, 9.02], [7.34, 4.95, 5.19], [4.59, 5.08, 11.75], [4.11, 8.69, 5.8], [3.0, 8.82, 2.48], [5.08, 2.72, 9.64], [1.62, 6.69, 7.65], [6.47, 2.74, 3.8], [1.79, 4.24, 11.94], [0.86, 3.98, 7.79]], "Si": [[3.26, 0.97, 1.16], [11.03, 6.46, 3.98], [9.91, 4.42, 1.67], [5.03, 0.35, 3.73], [7.58, 1.76, 3.95], [0.47, 7.06, 6.78], [7.83, 1.24, 7.75], [4.21, 10.18, 5.88], [7.9, 0.47, 10.69], [1.61, 10.9, 11.47], [5.97, 11.23, 8.46], [2.92, 3.42, 0.51], [9.28, 7.06, 6.83], [10.77, 7.51, 0.83], [0.59, 11.69, 1.73], [8.57, 5.23, 4.39], [11.95, 0.75, 4.3], [9.09, 10.38, 8.31], [0.03, 11.86, 9.1], [11.29, 4.74, 6.15], [4.88, 1.47, 10.44], [10.93, 9.55, 2.44], [10.48, 10.77, 11.39], [1.07, 1.79, 6.88], [0.37, 2.67, 2.03], [7.28, 11.53, 6.06], [1.83, 1.54, 9.97], [10.82, 2.85, 8.53], [2.55, 10.21, 2.79], [9.09, 8.18, 3.45], [6.63, 0.52, 1.09], [8.01, 6.23, 1.32], [10.32, 0.51, 6.78], [3.03, 11.91, 8.39], [0.9, 10.6, 6.36], [10.17, 10.96, 4.91], [8.01, 11.28, 2.97], [9.39, 2.43, 5.33], [9.89, 1.3, 1.57], [2.63, 2.62, 3.97], [8.16, 9.28, 0.81], [11.04, 1.44, 11.39], [1.53, 4.82, 4.14], [2.93, 0.35, 5.29], [11.14, 8.89, 8.66]]}}, "density": {"method": "It's an input.", "g_per_cm3": 1.77}, "pressure": {"method": "The static pressure at that density, in r²SCAN+rVV10 by our DFT code.", "known_error": "It was within 1.5 GPa of VASP's in 19 films. It depends on the quench, and isn't a prediction of a deposited film's stress.", "gpa": -3.5}, "thermal_conductivity": {"method": "Calculated by the harmonic theory of Allen and Feldman, in r²SCAN+rVV10 without spin, by our plane-wave PAW DFT code. That relaxed the cell's atoms again at its volume, to 0.003 eV/Å, and found its force constants by perturbation theory, at 500 eV and the k-point (¼, ¼, ¼). They were interpolated to 4×4×4 wavevectors. The long-ranged forces of the Born charges are left out in this cell, where the filled and empty levels at that k-point, which may be a defect's, lie within 0.5 eV, and the levels there are smeared by 0.05 eV. A mode's diffusivity sums its couplings to the others by the heat flux, and we gave that sum's delta function a Gaussian's standard deviation of 1.7 meV, which is four spacings of the lower half of the modes. The modes have Bose–Einstein statistics, and the structure is frozen at every temperature. Anharmonicity, the long free paths of sound waves, any electrons' heat and a film's interfaces are left out.", "known_error": "It failed its check, and can read far too low. For 17 films of silicon nitride, silicon and carbon at room temperature, it gave a median 0.7 of the measured value, and 0.4 to 1.0 for eight in ten. It told them apart no better than one constant does. Hydrogenated silicon came out at a third of the measured value, and a bulk diamond-like carbon at under a tenth. Three carbon films read 0.8 to 1.5 at room temperature, and 0.4 to 0.9 at 100 K.", "cautions": ["Some of these results are doubtful; see the notes after them."], "at_300_k_w_per_m_k": 0.616, "along_x_y_and_z_at_300_k_w_per_m_k": [0.643, 0.49, 0.713], "by_temperature_w_per_m_k": {"100 K": 0.276, "150 K": 0.409, "200 K": 0.503, "250 K": 0.569, "300 K": 0.616, "400 K": 0.674, "500 K": 0.708, "600 K": 0.728}, "notes_on_the_results": {"cautions": ["In this cell, halving or doubling the Gaussian changes the value at 100 K by 13%."]}}, "notes_on_the_results": {"remarks": ["The cells that count have small voids, as 4% of their volume lies over 2.5 Å from any atom."]}, "run_times": ["r²SCAN+rVV10 relaxation, perturbation theory and Allen–Feldman sums in our DFT code (118 atoms): 1,086 s on 16 vCPUs (AMD EPYC)."]}